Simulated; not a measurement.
{"formula": "AuPO4", "space_group": "I-4", "property": "electric field gradients and quadrupole couplings", "method": {"name": "r²SCAN", "program": "dft", "known_error": "These runs use's own PAW data, which differ from the ground state's."}, "notes": ["The gradients are for atoms at rest. Vzz is the tensor's principal value of largest size. A coupling is the size of eQVzz/h, for the isotope's tabulated quadrupole moment Q (Stone, IAEA, INDC(NDS)-0833, 2021).", "Spin–orbit coupling is left out, which can move the gradients at and beside Au. In our tests it moved some heavy elements' by next to nothing, and Bi's in Bi₂Se₃ by over half.", "The remaining notes are on the crystal's structure and ground state.", "In our tests on compounds of Rh, Ir, Pd, Pt or Au with oxygen or a halogen, the gap in r²SCAN was typically 30 to 50% narrower than HSE06's, which may itself be too wide."], "structure": {"cell": {"a": 5.915, "c": 4.277}, "sites": [["Au", "2a", 0, 0, 0], ["P", "2c", 0, 0.5, 0.25], ["O", "8g", 0.1073, 0.318, 0.0371]], "relaxed_in": "r²SCAN", "starting_structure": "a calculated one from the Open Quantum Materials Database"}, "values": {"sites": {"Au": {"Vzz_1e21_V_per_m2": -4.13, "asymmetry": 0.0, "Vzz_axis": "along c", "isotope": "197Au", "quadrupole_coupling_size_MHz": 54.7, "highest_NQR_line_MHz": 27.3}, "P": {"Vzz_1e21_V_per_m2": 0.29, "asymmetry": 0.0}, "O": {"Vzz_1e21_V_per_m2": 13.4, "asymmetry": 0.73, "isotope": "17O", "quadrupole_coupling_size_MHz": 8.31, "highest_NQR_line_MHz": 2.3}}}, "ground_state": {"method": "r²SCAN", "program": "dft", "energy_above_hull_meV_per_atom": 62, "magnetic_order": "none"}, "notes_on_the_results": {"notes": ["By Löwdin's projections in the DFT code, Au's d orbitals hold 8.95 electrons, and dxy + dx²−y² − (dxz + dyz)/2 − dz² is −0.80, with z along the axis of Vzz. These counts move charge from anions to cations, so they compare only between sites with like neighbours, and to about 0.03 electron. A positive imbalance makes Vzz more positive, but uneven p orbitals, which aren't counted, often outweigh it.", "The gradient at Au is less sure than the known error says. Those of linear gold(I) were 11 to 38% too small, and those of square-planar gold(III) up to 1.9 mm/s off, most of all where the measured one is near zero.", "The remaining notes are on the crystal's structure and ground state.", "The crystal's relaxation began in space group P1 with 6 atoms in the primitive cell, and ended within 0.03 Å of the higher symmetry of space group I-4.", "The crystal lies 62 meV per atom above another structure of this formula, one from the Materials Project in space group C2/c."]}, "run_times": {"this_property": ["r²SCAN single point with electric field gradients (6 atoms, 500 k-points): 26 s on 4 vCPUs (Intel Xeon).", "r²SCAN single point (6 atoms, 500 k-points): 26 s on 4 vCPUs (Intel Xeon).", "Together these used 3.5 vCPU-minutes."]}}